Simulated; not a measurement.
{"formula": "LaInPO", "space_group": "R-3m", "property": "Seebeck coefficient against doping and temperature", "of": {"carriers": "electrons"}, "method": {"name": "Boltzmann equation at a constant relaxation time, on HSE06's bands with spin–orbit coupling, as our own script fitted them to its levels and r²SCAN's", "program": "The DFT code and BoltzTraP2 26.3.1", "known_error": "In our only tests with gaps over 1 eV in r²SCAN, on three oxides and TiCoSb, whose gaps reach 2.2 eV, it fell short of all 14 measured coefficients, typically by a third."}, "notes": ["BoltzTraP2 interpolated the bands from 245 k-points that symmetry leaves distinct, and misses further points near the edges by about 1 meV.", "Each mass is that of one parabolic band with as many electrons and the same conductivity or Seebeck coefficient.", "The values without an axis are for grains of all orientations side by side.", "While one sign of carrier conducts, the coefficient depends on how the relaxation time changes with energy, and not on its length. The second set of values has scattering in proportion to the density of states, which in doped crystals missed measurements by more, nearly always falling short, and sometimes had the wrong sign.", "Doping only moves the Fermi level in the static crystal's bands, which is crude at 10²¹ per cm³. Phonon drag and polarons are left out, and whether the crystal can be so doped or so heated isn't calculated.", "The remaining notes are on the crystal's structure and ground state.", "The gap in r²SCAN is typically 20 to 30% too narrow, by our tests."], "caution": "Some of these results are doubtful; see the notes after them.", "structure": {"cell": {"a": 4.064, "c": 36.991}, "sites": [["La", "6c", 0, 0, 0.2077], ["In", "6c", 0, 0, 0.0377], ["P", "6c", 0, 0, 0.4022], ["O", "6c", 0, 0, 0.1428]], "relaxed_in": "r²SCAN", "starting_structure": "a guess, made by putting other elements into another crystal's structure, and relaxing or resizing it with learned potentials"}, "values": {"net_doping_per_cm3": [1e+18, 1e+19, 1e+20, 1e+21], "seebeck_coefficient_microvolt_per_K": {"300 K": [-670, -473, -279, -98], "600 K": [-746, -547, -350, -157], "900 K": [-789, -591, -393, -200]}, "seebeck_coefficient_with_scattering_by_density_of_states_microvolt_per_K": {"300 K": [-531, -338, -183, -75], "600 K": [-677, -480, -288, -114], "900 K": [-733, -534, -338, -149]}, "seebeck_coefficient_by_axis_microvolt_per_K": {"a": {"300 K": [-671, -473, -279, -94], "600 K": [-741, -542, -344, -151], "900 K": [-785, -587, -389, -196]}, "c": {"300 K": [-668, -471, -282, -118], "600 K": [-767, -569, -372, -182], "900 K": [-807, -609, -411, -214]}}, "conductivity_over_relaxation_time_1e18_per_ohm_m_s": {"300 K": [0.029, 0.29, 2.9, 29], "600 K": [0.027, 0.27, 2.7, 26], "900 K": [0.024, 0.24, 2.4, 23]}, "conductivity_over_relaxation_time_by_axis_1e18_per_ohm_m_s": {"a": {"300 K": [0.036, 0.36, 3.6, 36], "600 K": [0.033, 0.33, 3.3, 31], "900 K": [0.029, 0.29, 2.9, 27]}, "c": {"300 K": [0.014, 0.14, 1.4, 15], "600 K": [0.015, 0.15, 1.5, 15], "900 K": [0.014, 0.14, 1.4, 14]}}, "fermi_level_above_the_conduction_band_bottom_eV": {"300 K": [-0.12, -0.06, 0.0, 0.1], "600 K": [-0.31, -0.19, -0.07, 0.08], "900 K": [-0.52, -0.34, -0.16, 0.04]}, "conductivity_mass_in_electron_masses": {"300 K": [0.98, 0.98, 0.99, 0.97], "600 K": [1.0, 1.0, 1.0, 1.1], "900 K": [1.2, 1.2, 1.2, 1.2]}, "seebeck_mass_in_electron_masses": {"300 K": [3.9, 4.0, 4.0, 3.5], "600 K": [3.5, 3.5, 3.5, 3.3], "900 K": [3.3, 3.3, 3.3, 3.2]}, "highest_power_factor_over_relaxation_time_1e10_W_per_m_K2_s": {"300 K": 33, "600 K": 64, "900 K": 90}, "doping_at_that_power_factor_per_cm3": {"300 K": 5e+20, "600 K": 9e+20, "900 K": 1e+21}, "seebeck_coefficient_at_that_power_factor_microvolt_per_K": {"300 K": -154, "600 K": -169, "900 K": -200}, "gap_of_these_bands_eV": 2.4}, "ground_state": {"method": "r²SCAN", "program": "dft", "energy_above_hull_meV_per_atom": 0, "magnetic_order": "none"}, "notes_on_the_results": {"notes": ["The bands are r²SCAN's, corrected by a fit to HSE06's own levels at 65 k-points. Near the edges the fit misses a point that is left out of it by about 24 meV, on average.", "The bands have a gap of 2.40 eV, against a gap of 1.90 eV in r²SCAN with spin–orbit coupling. HSE06 places f bands only roughly, so these results would be unreliable if the narrow f bands of La lay near a band edge, which this calculation doesn't tell.", "Within 0.3 eV of their bottom, the conduction bands have minima at the zone-boundary point k = (0, 0, 1.5) (one valley), at a point near k = (0.35, 0.3, 0.5) (2 valleys, 0.02 eV higher), at a point near k = (0.44, 0, 1.39) (6 valleys, 0.06 eV higher), at the zone-boundary point k = (0, 0.5, 1) (3 valleys, 0.21 eV higher) and further off at other points. Here k is in the reciprocal axes of the conventional cell. Near the conduction band's bottom the fit misses one of HSE06's own levels by 38 meV, so a valley there may be only the fit's, and the electrons' masses and coefficients may be well off. Valleys with a barrier of under 15 meV between them count as one.", "The highest power factor is sought among the dopings of 10¹⁷ to 10²¹ per cm³ that give the coefficient the carriers' own sign, and leave the Fermi level within 0.5 eV of the gap. At 900 K it is still rising at one of those limits."]}, "run_times": {"this_property": ["r²SCAN+SOC single point with band energies, 4 runs (8 atoms, 64 k-points): from 9 s (bands at 31 k-points) to 26 s (bands at 162 k-points) on 16 vCPUs (AMD EPYC), summing to 59 s.", "r²SCAN+SOC single point with band energies, 3 runs (8 atoms, 64 k-points): from 19 s (bands at 8 k-points) to 24 s (bands at 3 k-points) on 4 vCPUs (Intel Xeon), summing to 62 s.", "Gaussian-process model of a hybrid's correction to the bands, 5 runs: 1 to 2 s each on 4 vCPUs (Intel Xeon), summing to 7 s.", "HSE06+SOC single point with band energies, 4 runs (8 atoms, 49 k-points, light settings): from 84 s (bands at 13 k-points) to 1.8 min (bands at 18 k-points) on 16 vCPUs (AMD EPYC), summing to 6.2 min.", "BoltzTraP2, band interpolation and Boltzmann transport (8 atoms, 10 bands, 245 irreducible k-points): 11 s on 4 vCPUs (Intel Xeon).", "BoltzTraP2, band interpolation and search for valleys (8 atoms, 10 bands, 245 irreducible k-points): 11 s on 4 vCPUs (Intel Xeon).", "Together these used 2.0 vCPU-hours."]}}